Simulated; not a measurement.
{"material": "amorphous Ge₀.₈Hf₀.₂O₂ on GaN", "family": "amorphous insulators on GaN and silicon carbide", "design": {"channel": "GaN", "host": "Ge", "guest": "Hf", "share": 0.2, "nitrogen": 0}, "what": "one periodic stack of amorphous Ge₀.₈Hf₀.₂O₂ and GaN(0001), with two interfaces", "formula": "Ga120Hf8Ge32H18N120O89", "method": "Quenched from the melt with the learned potential PET-MAD, and partly relaxed in r²SCAN with the channel's inner planes held. The barriers use this stack's line-up, HSE06 edges for the channel, and dielectric-dependent PBE0 edges for the vibrating glass. The channel is two mirrored halves, whose backs are capped with hydrogen and face each other across a gap.", "check_against_measurements": {"summary": "Barriers for holes were compared with 18 photoemission values from three groups, mostly of simple oxides on GaN. A change of insulator within one group's values was 0.63 eV off, against 1.03 eV for predicting no change, but among the metal oxides alone it was hardly better than predicting no change. Barriers for electrons failed the same check (1.6 eV off, no better than no change), and oxynitrides, the interface's own dipole and the other properties are unchecked.", "properties": {"barrier for holes": {"bar": "missed, with an error in a change of 0.63 eV, where 0.5 was allowed and predicting no change gives 1.03", "least_change_taken_as_resolved": "0.65 eV"}}, "failed": {"barrier for electrons": "an error in a change of 1.63 eV, against a bar of 0.50 and 1.60 for predicting no change"}}, "known_limit": "Against 12 measured cases on GaN and SiC, ten of this method's conduction edges were within about 0.8 eV, as often high as low. MgO's was about 3 eV too low, and that of an oxide of Al and Ti 1.5 eV too high. So a change in the barrier for electrons between insulators was no better than predicting none.", "caveats": ["By our own rule, a cell is partly crystallised if its cations' strongest Bragg peak is over half a perfect crystal's. Glassy ones have 0.15 to 0.4 of it, and some lie between.", "The hybrid's gaps of these glasses can miss those of real films by about 2 eV either way. Silica's is 9.9 eV against a measured 8.9 (Afanas'ev and Stesmans, 2000), and MgO's barriers on GaN are 2.3 eV for holes and 0.1 for electrons, against a measured 1.2 and 2.8 (Supardan and colleagues, 2019)."], "quench_ps": 13.8, "partly_crystallised": false, "strongest_bragg_peak_of_the_cations": 0.23, "barriers_ev": {"electrons": 1.219, "holes": 2.182}, "r2scan_gap_at_one_k_point_ev": 2.423, "largest_force_left_ev_angstrom": 0.085, "structure_from_learned_potential": {"lattice_angstrom": [[9.567, 5.524, 0.0], [-9.567, 5.524, 0.0], [0.0, 0.0, 49.001]], "sites_fractional": [["Ga", 0.0041, 0.4912, 0.5727], ["Ga", 0.1702, 0.8292, 0.5719], ["Ga", 0.0038, 0.9925, 0.5746], ["Ga", 0.1703, 0.3272, 0.5715], ["Ga", 0.3351, 0.667, 0.5731], ["Ga", 0.3413, 0.1621, 0.5749], ["Ga", 0.5026, 0.4999, 0.5733], ["Ga", 0.6684, 0.8292, 0.572], ["Ga", 0.5055, 0.9995, 0.5701], ["Ga", 0.6707, 0.3343, 0.5717], ["Ga", 0.8411, 0.6631, 0.5745], ["Ga", 0.8362, 0.1645, 0.5679], ["N", 0.1676, 0.6614, 0.5598], ["N", 0.3364, 0.9957, 0.5593], ["N", 0.1718, 0.1581, 0.5606], ["N", 0.3345, 0.4993, 0.5598], ["N", 0.5024, 0.8296, 0.5586], ["N", 0.501, 0.3328, 0.56], ["N", 0.6754, 0.6655, 0.5605], ["N", 0.8377, 0.995, 0.5596], ["N", 0.6708, 0.169, 0.5577], ["N", 0.841, 0.4996, 0.5597], ["N", 0.0031, 0.8277, 0.5596], ["N", 0.0044, 0.3286, 0.5576], ["Ga", 0.1668, 0.6658, 0.5199], ["Ga", 0.3332, 0.9999, 0.5197], ["Ga", 0.1673, 0.1645, 0.5205], ["Ga", 0.3336, 0.5002, 0.52], ["Ga", 0.4999, 0.8323, 0.5193], ["Ga", 0.4993, 0.333, 0.5202], ["Ga", 0.6683, 0.6662, 0.5202], ["Ga", 0.8343, 0.9983, 0.5196], ["Ga", 0.6669, 0.1676, 0.5186], ["Ga", 0.8347, 0.5007, 0.5199], ["Ga", 0.9998, 0.8322, 0.52], ["Ga", 0.0012, 0.3338, 0.5186], ["N", 0.0, 0.5, 0.5065], ["N", 0.1667, 0.8333, 0.5065], ["N", 0.0, 0.0, 0.5065], ["N", 0.1667, 0.3333, 0.5065], ["N", 0.3333, 0.6667, 0.5065], ["N", 0.3333, 0.1667, 0.5065], ["N", 0.5, 0.5, 0.5065], ["N", 0.6667, 0.8333, 0.5065], ["N", 0.5, 0.0, 0.5065], ["N", 0.6667, 0.3333, 0.5065], ["N", 0.8333, 0.6667, 0.5065], ["N", 0.8333, 0.1667, 0.5065], ["Ga", 0.0, 0.5, 0.4666], ["Ga", 0.1667, 0.8333, 0.4666], ["Ga", 0.0, 0.0, 0.4666], ["Ga", 0.1667, 0.3333, 0.4666], ["Ga", 0.3333, 0.6667, 0.4666], ["Ga", 0.3333, 0.1667, 0.4666], ["Ga", 0.5, 0.5, 0.4666], ["Ga", 0.6667, 0.8333, 0.4666], ["Ga", 0.5, 0.0, 0.4666], ["Ga", 0.6667, 0.3333, 0.4666], ["Ga", 0.8333, 0.6667, 0.4666], ["Ga", 0.8333, 0.1667, 0.4666], ["N", 0.1667, 0.6667, 0.4535], ["N", 0.3333, 1.0, 0.4535], ["N", 0.1667, 0.1667, 0.4535], ["N", 0.3333, 0.5, 0.4535], ["N", 0.5, 0.8333, 0.4535], ["N", 0.5, 0.3333, 0.4535], ["N", 0.6667, 0.6667, 0.4535], ["N", 0.8333, 1.0, 0.4535], ["N", 0.6667, 0.1667, 0.4535], ["N", 0.8333, 0.5, 0.4535], ["N", 0.0, 0.8333, 0.4535], ["N", 1.0, 0.3333, 0.4535], ["Ga", 0.1667, 0.6667, 0.4136], ["Ga", 0.3333, 1.0, 0.4136], ["Ga", 0.1667, 0.1667, 0.4136], ["Ga", 0.3333, 0.5, 0.4136], ["Ga", 0.5, 0.8333, 0.4136], ["Ga", 0.5, 0.3333, 0.4136], ["Ga", 0.6667, 0.6667, 0.4136], ["Ga", 0.8333, 1.0, 0.4136], ["Ga", 0.6667, 0.1667, 0.4136], ["Ga", 0.8333, 0.5, 0.4136], ["Ga", 0.0, 0.8333, 0.4136], ["Ga", 1.0, 0.3333, 0.4136], ["N", 0.0, 0.5, 0.4005], ["N", 0.1667, 0.8333, 0.4005], ["N", 0.0, 0.0, 0.4005], ["N", 0.1667, 0.3333, 0.4005], ["N", 0.3333, 0.6667, 0.4005], ["N", 0.3333, 0.1667, 0.4005], ["N", 0.5, 0.5, 0.4005], ["N", 0.6667, 0.8333, 0.4005], ["N", 0.5, 0.0, 0.4005], ["N", 0.6667, 0.3333, 0.4005], ["N", 0.8333, 0.6667, 0.4005], ["N", 0.8333, 0.1667, 0.4005], ["Ga", 0.0, 0.5, 0.3606], ["Ga", 0.1667, 0.8333, 0.3606], ["Ga", 0.0, 0.0, 0.3606], ["Ga", 0.1667, 0.3333, 0.3606], ["Ga", 0.3333, 0.6667, 0.3606], ["Ga", 0.3333, 0.1667, 0.3606], ["Ga", 0.5, 0.5, 0.3606], ["Ga", 0.6667, 0.8333, 0.3606], ["Ga", 0.5, 0.0, 0.3606], ["Ga", 0.6667, 0.3333, 0.3606], ["Ga", 0.8333, 0.6667, 0.3606], ["Ga", 0.8333, 0.1667, 0.3606], ["N", 0.1667, 0.6667, 0.3475], ["N", 0.3333, 1.0, 0.3475], ["N", 0.1667, 0.1667, 0.3475], ["N", 0.3333, 0.5, 0.3475], ["N", 0.5, 0.8333, 0.3475], ["N", 0.5, 0.3333, 0.3475], ["N", 0.6667, 0.6667, 0.3475], ["N", 0.8333, 1.0, 0.3475], ["N", 0.6667, 0.1667, 0.3475], ["N", 0.8333, 0.5, 0.3475], ["N", 0.0, 0.8333, 0.3475], ["N", 1.0, 0.3333, 0.3475], ["H", 0.3333, 1.0, 0.3267], ["H", 0.1667, 0.1667, 0.3267], ["H", 0.3333, 0.5, 0.3267], ["H", 0.5, 0.8333, 0.3267], ["H", 0.6667, 0.6667, 0.3267], ["H", 0.6667, 0.1667, 0.3267], ["H", 0.8333, 0.5, 0.3267], ["H", 0.0, 0.8333, 0.3267], ["H", 1.0, 0.3333, 0.3267], ["Ga", 0.9976, 0.506, 0.0013], ["Ga", 0.1681, 0.836, 0.9974], ["Ga", 0.9997, 0.0043, 0.0059], ["Ga", 0.168, 0.3455, 0.9971], ["Ga", 0.3366, 0.6742, 0.0016], ["Ga", 0.3348, 0.1737, 0.999], ["Ga", 0.5076, 0.5097, 0.9995], ["Ga", 0.67, 0.8377, 0.9993], ["Ga", 0.5036, 0.006, 0.9984], ["Ga", 0.6651, 0.3367, 0.0001], ["Ga", 0.8331, 0.668, 0.0013], ["Ga", 0.8353, 0.1766, 0.999], ["N", 0.1664, 0.6727, 0.014], ["N", 0.3332, 0.0043, 0.0113], ["N", 0.166, 0.175, 0.0117], ["N", 0.3376, 0.5043, 0.0124], ["N", 0.5055, 0.8408, 0.0127], ["N", 0.5004, 0.339, 0.0133], ["N", 0.6707, 0.6737, 0.014], ["N", 0.8343, 0.0081, 0.0128], ["N", 0.6675, 0.1718, 0.0135], ["N", 0.8309, 0.5018, 0.0137], ["N", 0.0009, 0.8373, 0.013], ["N", 0.0023, 0.3402, 0.013], ["Ga", 0.1666, 0.6676, 0.0531], ["Ga", 0.3334, 0.0001, 0.0517], ["Ga", 0.1687, 0.17, 0.0528], ["Ga", 0.334, 0.5001, 0.0524], ["Ga", 0.5011, 0.8349, 0.0526], ["Ga", 0.5006, 0.3343, 0.0527], ["Ga", 0.6666, 0.6672, 0.0532], ["Ga", 0.8317, 0.0011, 0.0532], ["Ga", 0.6667, 0.1672, 0.0527], ["Ga", 0.8327, 0.4993, 0.0533], ["Ga", 0.0007, 0.8324, 0.0533], ["Ga", 0.0007, 0.334, 0.0525], ["N", 0.0, 0.5, 0.0661], ["N", 0.1667, 0.8333, 0.0661], ["N", 0.0, 0.0, 0.0661], ["N", 0.1667, 0.3333, 0.0661], ["N", 0.3333, 0.6667, 0.0661], ["N", 0.3333, 0.1667, 0.0661], ["N", 0.5, 0.5, 0.0661], ["N", 0.6667, 0.8333, 0.0661], ["N", 0.5, 0.0, 0.0661], ["N", 0.6667, 0.3333, 0.0661], ["N", 0.8333, 0.6667, 0.0661], ["N", 0.8333, 0.1667, 0.0661], ["Ga", 0.0, 0.5, 0.106], ["Ga", 0.1667, 0.8333, 0.106], ["Ga", 0.0, 0.0, 0.106], ["Ga", 0.1667, 0.3333, 0.106], ["Ga", 0.3333, 0.6667, 0.106], ["Ga", 0.3333, 0.1667, 0.106], ["Ga", 0.5, 0.5, 0.106], ["Ga", 0.6667, 0.8333, 0.106], ["Ga", 0.5, 0.0, 0.106], ["Ga", 0.6667, 0.3333, 0.106], ["Ga", 0.8333, 0.6667, 0.106], ["Ga", 0.8333, 0.1667, 0.106], ["N", 0.1667, 0.6667, 0.1191], ["N", 0.3333, 1.0, 0.1191], ["N", 0.1667, 0.1667, 0.1191], ["N", 0.3333, 0.5, 0.1191], ["N", 0.5, 0.8333, 0.1191], ["N", 0.5, 0.3333, 0.1191], ["N", 0.6667, 0.6667, 0.1191], ["N", 0.8333, 1.0, 0.1191], ["N", 0.6667, 0.1667, 0.1191], ["N", 0.8333, 0.5, 0.1191], ["N", 0.0, 0.8333, 0.1191], ["N", 1.0, 0.3333, 0.1191], ["Ga", 0.1667, 0.6667, 0.159], ["Ga", 0.3333, 1.0, 0.159], ["Ga", 0.1667, 0.1667, 0.159], ["Ga", 0.3333, 0.5, 0.159], ["Ga", 0.5, 0.8333, 0.159], ["Ga", 0.5, 0.3333, 0.159], ["Ga", 0.6667, 0.6667, 0.159], ["Ga", 0.8333, 1.0, 0.159], ["Ga", 0.6667, 0.1667, 0.159], ["Ga", 0.8333, 0.5, 0.159], ["Ga", 0.0, 0.8333, 0.159], ["Ga", 1.0, 0.3333, 0.159], ["N", 0.0, 0.5, 0.1721], ["N", 0.1667, 0.8333, 0.1721], ["N", 0.0, 0.0, 0.1721], ["N", 0.1667, 0.3333, 0.1721], ["N", 0.3333, 0.6667, 0.1721], ["N", 0.3333, 0.1667, 0.1721], ["N", 0.5, 0.5, 0.1721], ["N", 0.6667, 0.8333, 0.1721], ["N", 0.5, 0.0, 0.1721], ["N", 0.6667, 0.3333, 0.1721], ["N", 0.8333, 0.6667, 0.1721], ["N", 0.8333, 0.1667, 0.1721], ["Ga", 0.0, 0.5, 0.212], ["Ga", 0.1667, 0.8333, 0.212], ["Ga", 0.0, 0.0, 0.212], ["Ga", 0.1667, 0.3333, 0.212], ["Ga", 0.3333, 0.6667, 0.212], ["Ga", 0.3333, 0.1667, 0.212], ["Ga", 0.5, 0.5, 0.212], ["Ga", 0.6667, 0.8333, 0.212], ["Ga", 0.5, 0.0, 0.212], ["Ga", 0.6667, 0.3333, 0.212], ["Ga", 0.8333, 0.6667, 0.212], ["Ga", 0.8333, 0.1667, 0.212], ["N", 0.1667, 0.6667, 0.2251], ["N", 0.3333, 1.0, 0.2251], ["N", 0.1667, 0.1667, 0.2251], ["N", 0.3333, 0.5, 0.2251], ["N", 0.5, 0.8333, 0.2251], ["N", 0.5, 0.3333, 0.2251], ["N", 0.6667, 0.6667, 0.2251], ["N", 0.8333, 1.0, 0.2251], ["N", 0.6667, 0.1667, 0.2251], ["N", 0.8333, 0.5, 0.2251], ["N", 0.0, 0.8333, 0.2251], ["N", 1.0, 0.3333, 0.2251], ["H", 0.3333, 1.0, 0.2459], ["H", 0.1667, 0.1667, 0.2459], ["H", 0.3333, 0.5, 0.2459], ["H", 0.5, 0.8333, 0.2459], ["H", 0.6667, 0.6667, 0.2459], ["H", 0.6667, 0.1667, 0.2459], ["H", 0.8333, 0.5, 0.2459], ["H", 0.0, 0.8333, 0.2459], ["H", 1.0, 0.3333, 0.2459], ["O", 0.3381, 0.9258, 0.9136], ["O", 0.447, 0.7312, 0.9168], ["O", 0.7116, 0.366, 0.86], ["Ge", 0.4869, 0.3965, 0.671], ["Hf", 0.9673, 0.9318, 0.8909], ["Ge", 0.7016, 0.4571, 0.8317], ["Ge", 0.104, 0.7125, 0.8657], ["O", 0.8296, 0.1991, 0.9625], ["O", 0.3543, 0.871, 0.749], ["O", 0.0102, 0.4534, 0.6095], ["Hf", 0.7195, 0.5094, 0.715], ["Ge", 0.7803, 0.1088, 0.8852], ["O", 0.8898, 0.9889, 0.6883], ["Ge", 0.2811, 0.5837, 0.8039], ["O", 0.3853, 0.2169, 0.666], ["O", 0.3444, 0.7013, 0.6111], ["O", 0.3847, 0.7088, 0.7181], ["Ge", 0.6758, 0.0152, 0.6209], ["Ge", 0.6316, 0.1732, 0.6882], ["O", 0.543, 0.0302, 0.6065], ["O", 0.7198, 0.4984, 0.7548], ["O", 0.6088, 0.0469, 0.8995], ["O", 0.8457, 0.8334, 0.7691], ["O", 0.2744, 0.744, 0.8713], ["O", 0.9722, 0.0915, 0.8131], ["Ge", 0.0318, 0.6472, 0.8065], ["O", 0.659, 0.6667, 0.9127], ["O", 0.1017, 0.7733, 0.8328], ["O", 0.3359, 0.2193, 0.9632], ["O", 0.2143, 0.8117, 0.696], ["O", 0.3679, 0.1525, 0.6112], ["O", 0.909, 0.8264, 0.9276], ["Ge", 0.7699, 0.48, 0.6325], ["O", 0.3859, 0.762, 0.797], ["Ge", 0.4591, 0.072, 0.8951], ["Ge", 0.8548, 0.1113, 0.6739], ["O", 0.3963, 0.4301, 0.9159], ["O", 0.1593, 0.2848, 0.7792], ["O", 0.6908, 0.8705, 0.8121], ["O", 0.993, 0.2375, 0.6546], ["O", 0.5916, 0.8206, 0.7568], ["O", 0.8702, 0.6505, 0.6145], ["Ge", 0.2874, 0.3881, 0.7555], ["Ge", 0.165, 0.5416, 0.9526], ["O", 0.7988, 0.1965, 0.6957], ["Ge", 0.9995, 0.542, 0.6756], ["O", 0.5571, 0.5349, 0.9625], ["O", 0.112, 0.4841, 0.6849], ["O", 0.1519, 0.0836, 0.8789], ["Ge", 0.3153, 0.7603, 0.9064], ["Hf", 0.6738, 0.1827, 0.9421], ["Ge", 0.8463, 0.4319, 0.8851], ["O", 0.3101, 0.5573, 0.7674], ["O", 0.1599, 0.9687, 0.6536], ["O", 0.5268, 0.477, 0.7029], ["O", 0.2516, 0.1456, 0.8217], ["O", 0.1313, 0.8221, 0.9612], ["O", 0.4539, 0.6156, 0.8705], ["O", 0.7013, 0.0079, 0.655], ["O", 0.9328, 0.7796, 0.666], ["Hf", 0.498, 0.6671, 0.636], ["Hf", 0.304, 0.5381, 0.6923], ["O", 0.3987, 0.085, 0.863], ["O", 0.1606, 0.3861, 0.9603], ["Ge", 0.7322, 0.7185, 0.9456], ["O", 0.5966, 0.1825, 0.6532], ["O", 0.8649, 0.4278, 0.6535], ["O", 0.8393, 0.5169, 0.9137], ["Hf", 0.9937, 0.6945, 0.9351], ["O", 0.8402, 0.2792, 0.8988], ["Ge", 0.4822, 0.6017, 0.9052], ["Hf", 0.0154, 0.8534, 0.7542], ["Ge", 0.2705, 0.7636, 0.6376], ["Ge", 0.5843, 0.4542, 0.7774], ["O", 0.163, 0.8184, 0.6101], ["O", 0.0958, 0.6838, 0.6518], ["O", 0.3184, 0.6803, 0.965], ["O", 0.1332, 0.0241, 0.7731], ["O", 0.5816, 0.3556, 0.8059], ["O", 0.6451, 0.3269, 0.962], ["Ge", 0.3699, 0.8632, 0.7132], ["Hf", 0.4831, 0.3513, 0.941], ["O", 0.0525, 0.72, 0.7744], ["O", 0.8291, 0.6501, 0.9633], ["O", 0.399, 0.3379, 0.8619], ["O", 0.6479, 0.8486, 0.6098], ["O", 0.6334, 0.3082, 0.7053], ["O", 0.3894, 0.48, 0.6604], ["Ge", 0.6836, 0.7847, 0.7818], ["O", 0.837, 0.1576, 0.6069], ["O", 0.6786, 0.3572, 0.6083], ["O", 0.6373, 0.5672, 0.842], ["O", 0.0473, 0.7832, 0.8917], ["O", 0.9196, 0.574, 0.7025], ["O", 0.2498, 0.3951, 0.7219], ["O", 0.1538, 0.6256, 0.9209], ["O", 0.9958, 0.53, 0.8651], ["Ge", 0.2914, 0.16, 0.8563], ["O", 0.5837, 0.6055, 0.7881], ["O", 0.8529, 0.5475, 0.8124], ["O", 0.0745, 0.9274, 0.7162], ["O", 0.7084, 0.8403, 0.963], ["O", 0.6535, 0.7427, 0.6626], ["O", 0.5079, 0.5483, 0.6086], ["O", 0.6572, 0.4919, 0.6563], ["Ge", 0.1303, 0.1349, 0.7977], ["O", 0.3761, 0.9369, 0.6485], ["Ge", 0.7978, 0.8056, 0.6833], ["Ge", 0.413, 0.7574, 0.7605], ["Ge", 0.003, 0.3013, 0.6218], ["O", 0.5258, 0.223, 0.9152], ["O", 0.8707, 0.0393, 0.9008], ["Ge", 0.1084, 0.8816, 0.685], ["O", 0.5168, 0.0074, 0.7017], ["O", 0.4247, 0.3561, 0.7604], ["O", 0.5311, 0.0297, 0.9618], ["O", 0.1415, 0.2933, 0.6078], ["O", 0.3357, 0.4846, 0.8219], ["O", 0.9745, 0.9336, 0.6106], ["O", 0.1081, 0.5383, 0.8089], ["O", 0.8708, 0.8808, 0.8556], ["Ge", 0.0282, 0.8347, 0.6298], ["Ge", 0.4577, 0.5007, 0.8471], ["O", 0.7825, 0.7207, 0.7135], ["Ge", 0.8307, 0.9774, 0.8331], ["Ge", 0.418, 0.1121, 0.6416], ["O", 0.7756, 0.084, 0.8501], ["O", 0.006, 0.5315, 0.9633], ["O", 0.355, 0.6944, 0.6608]]}, "structure_after_r2scan": {"lattice_angstrom": [[9.567, 5.524, 0.0], [-9.567, 5.524, 0.0], [0.0, 0.0, 49.001]], "sites_fractional": [["Ga", 0.0017, 0.491, 0.5731], ["Ga", 0.1676, 0.8288, 0.5722], ["Ga", 0.0006, 0.9916, 0.5747], ["Ga", 0.1679, 0.3266, 0.5719], ["Ga", 0.3327, 0.667, 0.5732], ["Ga", 0.338, 0.1615, 0.5749], ["Ga", 0.4994, 0.4994, 0.5737], ["Ga", 0.6657, 0.8285, 0.5724], ["Ga", 0.5027, 0.9992, 0.5702], ["Ga", 0.6678, 0.3342, 0.5721], ["Ga", 0.8381, 0.6627, 0.5745], ["Ga", 0.834, 0.164, 0.5679], ["N", 0.1652, 0.6612, 0.5599], ["N", 0.3337, 0.9952, 0.5595], ["N", 0.1687, 0.1579, 0.5607], ["N", 0.3319, 0.499, 0.5601], ["N", 0.5004, 0.8295, 0.5588], ["N", 0.4982, 0.3323, 0.5602], ["N", 0.6725, 0.6649, 0.5607], ["N", 0.8349, 0.9944, 0.5597], ["N", 0.6688, 0.1692, 0.558], ["N", 0.8386, 0.4992, 0.56], ["N", 0.0007, 0.8271, 0.5597], ["N", 0.0023, 0.3285, 0.5579], ["Ga", 0.1665, 0.6659, 0.5199], ["Ga", 0.3329, 0.9998, 0.5197], ["Ga", 0.167, 0.1648, 0.5205], ["Ga", 0.3332, 0.5002, 0.5201], ["Ga", 0.4997, 0.8323, 0.5193], ["Ga", 0.4989, 0.333, 0.5202], ["Ga", 0.668, 0.6662, 0.5203], ["Ga", 0.834, 0.9982, 0.5196], ["Ga", 0.6666, 0.1677, 0.5187], ["Ga", 0.8345, 0.5006, 0.5201], ["Ga", 0.9996, 0.8322, 0.52], ["Ga", 0.0012, 0.3339, 0.5188], ["N", 0.0, 0.5, 0.5065], ["N", 0.1667, 0.8333, 0.5065], ["N", 0.0, 0.0, 0.5065], ["N", 0.1667, 0.3333, 0.5065], ["N", 0.3333, 0.6667, 0.5065], ["N", 0.3333, 0.1667, 0.5065], ["N", 0.5, 0.5, 0.5065], ["N", 0.6667, 0.8333, 0.5065], ["N", 0.5, 0.0, 0.5065], ["N", 0.6667, 0.3333, 0.5065], ["N", 0.8333, 0.6667, 0.5065], ["N", 0.8333, 0.1667, 0.5065], ["Ga", 0.0, 0.5, 0.4666], ["Ga", 0.1667, 0.8333, 0.4666], ["Ga", 0.0, 0.0, 0.4666], ["Ga", 0.1667, 0.3333, 0.4666], ["Ga", 0.3333, 0.6667, 0.4666], ["Ga", 0.3333, 0.1667, 0.4666], ["Ga", 0.5, 0.5, 0.4666], ["Ga", 0.6667, 0.8333, 0.4666], ["Ga", 0.5, 0.0, 0.4666], ["Ga", 0.6667, 0.3333, 0.4666], ["Ga", 0.8333, 0.6667, 0.4666], ["Ga", 0.8333, 0.1667, 0.4666], ["N", 0.1667, 0.6667, 0.4535], ["N", 0.3333, 1.0, 0.4535], ["N", 0.1667, 0.1667, 0.4535], ["N", 0.3333, 0.5, 0.4535], ["N", 0.5, 0.8333, 0.4535], ["N", 0.5, 0.3333, 0.4535], ["N", 0.6667, 0.6667, 0.4535], ["N", 0.8333, 1.0, 0.4535], ["N", 0.6667, 0.1667, 0.4535], ["N", 0.8333, 0.5, 0.4535], ["N", 0.0, 0.8333, 0.4535], ["N", 1.0, 0.3333, 0.4535], ["Ga", 0.1667, 0.6667, 0.4136], ["Ga", 0.3333, 1.0, 0.4136], ["Ga", 0.1667, 0.1667, 0.4136], ["Ga", 0.3333, 0.5, 0.4136], ["Ga", 0.5, 0.8333, 0.4136], ["Ga", 0.5, 0.3333, 0.4136], ["Ga", 0.6667, 0.6667, 0.4136], ["Ga", 0.8333, 1.0, 0.4136], ["Ga", 0.6667, 0.1667, 0.4136], ["Ga", 0.8333, 0.5, 0.4136], ["Ga", 0.0, 0.8333, 0.4136], ["Ga", 1.0, 0.3333, 0.4136], ["N", 0.0, 0.5, 0.4005], ["N", 0.1667, 0.8333, 0.4005], ["N", 0.0, 0.0, 0.4005], ["N", 0.1667, 0.3333, 0.4005], ["N", 0.3333, 0.6667, 0.4005], ["N", 0.3333, 0.1667, 0.4005], ["N", 0.5, 0.5, 0.4005], ["N", 0.6667, 0.8333, 0.4005], ["N", 0.5, 0.0, 0.4005], ["N", 0.6667, 0.3333, 0.4005], ["N", 0.8333, 0.6667, 0.4005], ["N", 0.8333, 0.1667, 0.4005], ["Ga", 0.0, 0.5, 0.3606], ["Ga", 0.1667, 0.8333, 0.3606], ["Ga", 0.0, 0.0, 0.3606], ["Ga", 0.1667, 0.3333, 0.3606], ["Ga", 0.3333, 0.6667, 0.3606], ["Ga", 0.3333, 0.1667, 0.3606], ["Ga", 0.5, 0.5, 0.3606], ["Ga", 0.6667, 0.8333, 0.3606], ["Ga", 0.5, 0.0, 0.3606], ["Ga", 0.6667, 0.3333, 0.3606], ["Ga", 0.8333, 0.6667, 0.3606], ["Ga", 0.8333, 0.1667, 0.3606], ["N", 0.1667, 0.6667, 0.3475], ["N", 0.3333, 1.0, 0.3475], ["N", 0.1667, 0.1667, 0.3475], ["N", 0.3333, 0.5, 0.3475], ["N", 0.5, 0.8333, 0.3475], ["N", 0.5, 0.3333, 0.3475], ["N", 0.6667, 0.6667, 0.3475], ["N", 0.8333, 1.0, 0.3475], ["N", 0.6667, 0.1667, 0.3475], ["N", 0.8333, 0.5, 0.3475], ["N", 0.0, 0.8333, 0.3475], ["N", 1.0, 0.3333, 0.3475], ["H", 0.3333, 1.0, 0.3267], ["H", 0.1667, 0.1667, 0.3267], ["H", 0.3333, 0.5, 0.3267], ["H", 0.5, 0.8333, 0.3267], ["H", 0.6667, 0.6667, 0.3267], ["H", 0.6667, 0.1667, 0.3267], ["H", 0.8333, 0.5, 0.3267], ["H", 0.0, 0.8333, 0.3267], ["H", 1.0, 0.3333, 0.3267], ["Ga", 0.9963, 0.5043, 0.0015], ["Ga", 0.1658, 0.8338, 0.9972], ["Ga", 0.9981, 0.0027, 0.0057], ["Ga", 0.1666, 0.3435, 0.9975], ["Ga", 0.3345, 0.6722, 0.0016], ["Ga", 0.3331, 0.1722, 0.9992], ["Ga", 0.5063, 0.508, 0.9997], ["Ga", 0.6685, 0.8357, 0.9995], ["Ga", 0.5018, 0.0041, 0.9985], ["Ga", 0.6634, 0.3347, 1.0], ["Ga", 0.8316, 0.6662, 0.0014], ["Ga", 0.8337, 0.1752, 0.999], ["N", 0.1651, 0.6714, 0.014], ["N", 0.3314, 0.0025, 0.0112], ["N", 0.1646, 0.1734, 0.0119], ["N", 0.3365, 0.5029, 0.0125], ["N", 0.5037, 0.8387, 0.0126], ["N", 0.4993, 0.3376, 0.0133], ["N", 0.6695, 0.672, 0.0142], ["N", 0.8328, 0.0067, 0.0127], ["N", 0.6659, 0.1703, 0.0135], ["N", 0.8294, 0.5, 0.0137], ["N", 0.9996, 0.8359, 0.013], ["N", 0.0008, 0.3385, 0.0131], ["Ga", 0.1664, 0.6676, 0.0531], ["Ga", 0.3332, 0.9999, 0.0517], ["Ga", 0.1683, 0.1698, 0.0529], ["Ga", 0.3339, 0.5, 0.0524], ["Ga", 0.5007, 0.8347, 0.0526], ["Ga", 0.5005, 0.3343, 0.0528], ["Ga", 0.6665, 0.667, 0.0533], ["Ga", 0.8315, 0.0011, 0.0532], ["Ga", 0.6663, 0.1671, 0.0527], ["Ga", 0.8324, 0.499, 0.0533], ["Ga", 0.0006, 0.8323, 0.0533], ["Ga", 0.0003, 0.3338, 0.0526], ["N", 0.0, 0.5, 0.0661], ["N", 0.1667, 0.8333, 0.0661], ["N", 0.0, 0.0, 0.0661], ["N", 0.1667, 0.3333, 0.0661], ["N", 0.3333, 0.6667, 0.0661], ["N", 0.3333, 0.1667, 0.0661], ["N", 0.5, 0.5, 0.0661], ["N", 0.6667, 0.8333, 0.0661], ["N", 0.5, 0.0, 0.0661], ["N", 0.6667, 0.3333, 0.0661], ["N", 0.8333, 0.6667, 0.0661], ["N", 0.8333, 0.1667, 0.0661], ["Ga", 0.0, 0.5, 0.106], ["Ga", 0.1667, 0.8333, 0.106], ["Ga", 0.0, 0.0, 0.106], ["Ga", 0.1667, 0.3333, 0.106], ["Ga", 0.3333, 0.6667, 0.106], ["Ga", 0.3333, 0.1667, 0.106], ["Ga", 0.5, 0.5, 0.106], ["Ga", 0.6667, 0.8333, 0.106], ["Ga", 0.5, 0.0, 0.106], ["Ga", 0.6667, 0.3333, 0.106], ["Ga", 0.8333, 0.6667, 0.106], ["Ga", 0.8333, 0.1667, 0.106], ["N", 0.1667, 0.6667, 0.1191], ["N", 0.3333, 1.0, 0.1191], ["N", 0.1667, 0.1667, 0.1191], ["N", 0.3333, 0.5, 0.1191], ["N", 0.5, 0.8333, 0.1191], ["N", 0.5, 0.3333, 0.1191], ["N", 0.6667, 0.6667, 0.1191], ["N", 0.8333, 1.0, 0.1191], ["N", 0.6667, 0.1667, 0.1191], ["N", 0.8333, 0.5, 0.1191], ["N", 0.0, 0.8333, 0.1191], ["N", 1.0, 0.3333, 0.1191], ["Ga", 0.1667, 0.6667, 0.159], ["Ga", 0.3333, 1.0, 0.159], ["Ga", 0.1667, 0.1667, 0.159], ["Ga", 0.3333, 0.5, 0.159], ["Ga", 0.5, 0.8333, 0.159], ["Ga", 0.5, 0.3333, 0.159], ["Ga", 0.6667, 0.6667, 0.159], ["Ga", 0.8333, 1.0, 0.159], ["Ga", 0.6667, 0.1667, 0.159], ["Ga", 0.8333, 0.5, 0.159], ["Ga", 0.0, 0.8333, 0.159], ["Ga", 1.0, 0.3333, 0.159], ["N", 0.0, 0.5, 0.1721], ["N", 0.1667, 0.8333, 0.1721], ["N", 0.0, 0.0, 0.1721], ["N", 0.1667, 0.3333, 0.1721], ["N", 0.3333, 0.6667, 0.1721], ["N", 0.3333, 0.1667, 0.1721], ["N", 0.5, 0.5, 0.1721], ["N", 0.6667, 0.8333, 0.1721], ["N", 0.5, 0.0, 0.1721], ["N", 0.6667, 0.3333, 0.1721], ["N", 0.8333, 0.6667, 0.1721], ["N", 0.8333, 0.1667, 0.1721], ["Ga", 0.0, 0.5, 0.212], ["Ga", 0.1667, 0.8333, 0.212], ["Ga", 0.0, 0.0, 0.212], ["Ga", 0.1667, 0.3333, 0.212], ["Ga", 0.3333, 0.6667, 0.212], ["Ga", 0.3333, 0.1667, 0.212], ["Ga", 0.5, 0.5, 0.212], ["Ga", 0.6667, 0.8333, 0.212], ["Ga", 0.5, 0.0, 0.212], ["Ga", 0.6667, 0.3333, 0.212], ["Ga", 0.8333, 0.6667, 0.212], ["Ga", 0.8333, 0.1667, 0.212], ["N", 0.1667, 0.6667, 0.2251], ["N", 0.3333, 1.0, 0.2251], ["N", 0.1667, 0.1667, 0.2251], ["N", 0.3333, 0.5, 0.2251], ["N", 0.5, 0.8333, 0.2251], ["N", 0.5, 0.3333, 0.2251], ["N", 0.6667, 0.6667, 0.2251], ["N", 0.8333, 1.0, 0.2251], ["N", 0.6667, 0.1667, 0.2251], ["N", 0.8333, 0.5, 0.2251], ["N", 0.0, 0.8333, 0.2251], ["N", 1.0, 0.3333, 0.2251], ["H", 0.3333, 1.0, 0.2459], ["H", 0.1667, 0.1667, 0.2459], ["H", 0.3333, 0.5, 0.2459], ["H", 0.5, 0.8333, 0.2459], ["H", 0.6667, 0.6667, 0.2459], ["H", 0.6667, 0.1667, 0.2459], ["H", 0.8333, 0.5, 0.2459], ["H", 0.0, 0.8333, 0.2459], ["H", 1.0, 0.3333, 0.2459], ["O", 0.33, 0.9177, 0.9135], ["O", 0.4393, 0.7241, 0.9166], ["O", 0.6999, 0.3594, 0.8602], ["Ge", 0.4717, 0.3939, 0.671], ["Hf", 0.9567, 0.9227, 0.8908], ["Ge", 0.6884, 0.4479, 0.8315], ["Ge", 0.0937, 0.7036, 0.8654], ["O", 0.8237, 0.1947, 0.9625], ["O", 0.3435, 0.8665, 0.7498], ["O", 0.0022, 0.4516, 0.61], ["Hf", 0.7036, 0.5059, 0.7147], ["Ge", 0.7695, 0.0991, 0.885], ["O", 0.8757, 0.9886, 0.6889], ["Ge", 0.2649, 0.5726, 0.8038], ["O", 0.369, 0.2144, 0.6663], ["O", 0.3372, 0.7016, 0.6113], ["O", 0.3702, 0.7038, 0.7185], ["Ge", 0.6697, 0.0141, 0.6208], ["Ge", 0.617, 0.1705, 0.6885], ["O", 0.5366, 0.0291, 0.6068], ["O", 0.7021, 0.4935, 0.7545], ["O", 0.5989, 0.0396, 0.8995], ["O", 0.8294, 0.8206, 0.7706], ["O", 0.2641, 0.7348, 0.871], ["O", 0.9572, 0.0812, 0.8129], ["Ge", 0.0181, 0.6397, 0.806], ["O", 0.6519, 0.6604, 0.9128], ["O", 0.0898, 0.7644, 0.8326], ["O", 0.333, 0.2169, 0.9634], ["O", 0.2002, 0.8093, 0.6974], ["O", 0.3545, 0.1477, 0.6114], ["O", 0.9015, 0.8179, 0.9276], ["Ge", 0.7573, 0.4794, 0.633], ["O", 0.3702, 0.7506, 0.7971], ["Ge", 0.4497, 0.0653, 0.895], ["Ge", 0.8431, 0.1121, 0.6742], ["O", 0.3894, 0.4249, 0.9164], ["O", 0.1438, 0.2751, 0.7794], ["O", 0.6741, 0.8558, 0.8131], ["O", 0.9837, 0.2375, 0.6552], ["O", 0.5764, 0.8099, 0.7575], ["O", 0.861, 0.6504, 0.6152], ["Ge", 0.2697, 0.378, 0.7551], ["Ge", 0.1604, 0.5356, 0.9524], ["O", 0.7855, 0.1962, 0.6959], ["Ge", 0.9865, 0.5405, 0.676], ["O", 0.5551, 0.5313, 0.9626], ["O", 0.0978, 0.4819, 0.6859], ["O", 0.1413, 0.0753, 0.8792], ["Ge", 0.3079, 0.7531, 0.9058], ["Hf", 0.6688, 0.1775, 0.9418], ["Ge", 0.836, 0.4237, 0.885], ["O", 0.2929, 0.5463, 0.7675], ["O", 0.149, 0.9654, 0.6538], ["O", 0.5107, 0.4737, 0.7031], ["O", 0.2356, 0.1339, 0.8216], ["O", 0.1257, 0.8159, 0.9611], ["O", 0.4447, 0.608, 0.8704], ["O", 0.6902, 0.0098, 0.6551], ["O", 0.9196, 0.7797, 0.6663], ["Hf", 0.4872, 0.6658, 0.6362], ["Hf", 0.2898, 0.5346, 0.6923], ["O", 0.3874, 0.078, 0.8632], ["O", 0.1564, 0.3807, 0.9606], ["Ge", 0.7265, 0.7115, 0.9457], ["O", 0.5813, 0.1826, 0.6539], ["O", 0.8521, 0.4266, 0.6539], ["O", 0.8304, 0.5065, 0.9142], ["Hf", 0.9879, 0.6872, 0.9352], ["O", 0.8307, 0.2703, 0.8984], ["Ge", 0.4753, 0.5951, 0.905], ["Hf", 0.9956, 0.8434, 0.7534], ["Ge", 0.2588, 0.7624, 0.6376], ["Ge", 0.5667, 0.4438, 0.7773], ["O", 0.1535, 0.8134, 0.6104], ["O", 0.0844, 0.6844, 0.6528], ["O", 0.3129, 0.6741, 0.9651], ["O", 0.1152, 0.0125, 0.7728], ["O", 0.568, 0.3465, 0.8057], ["O", 0.6406, 0.3219, 0.962], ["Ge", 0.3573, 0.8604, 0.7138], ["Hf", 0.4791, 0.3467, 0.941], ["O", 0.0365, 0.7133, 0.774], ["O", 0.8253, 0.6443, 0.9636], ["O", 0.3848, 0.329, 0.8618], ["O", 0.6429, 0.8475, 0.6103], ["O", 0.6185, 0.3041, 0.7062], ["O", 0.3755, 0.4777, 0.6602], ["Ge", 0.6659, 0.7721, 0.7825], ["O", 0.8322, 0.1558, 0.6071], ["O", 0.6662, 0.3588, 0.6085], ["O", 0.6239, 0.557, 0.8422], ["O", 0.0381, 0.7743, 0.8916], ["O", 0.9057, 0.5722, 0.703], ["O", 0.2338, 0.3887, 0.7216], ["O", 0.148, 0.6181, 0.9208], ["O", 0.9859, 0.5209, 0.8652], ["Ge", 0.2786, 0.1512, 0.8561], ["O", 0.5642, 0.593, 0.7889], ["O", 0.8398, 0.5417, 0.8125], ["O", 0.0619, 0.9278, 0.7161], ["O", 0.7065, 0.8354, 0.9633], ["O", 0.6378, 0.7413, 0.6642], ["O", 0.5021, 0.5496, 0.609], ["O", 0.6451, 0.4904, 0.6574], ["Ge", 0.115, 0.1242, 0.7974], ["O", 0.3651, 0.9346, 0.649], ["Ge", 0.7854, 0.8054, 0.684], ["Ge", 0.3978, 0.7485, 0.7606], ["Ge", 0.9969, 0.3001, 0.6221], ["O", 0.5166, 0.2156, 0.9153], ["O", 0.8581, 0.0283, 0.9009], ["Ge", 0.0953, 0.8786, 0.6852], ["O", 0.5046, 0.0049, 0.7027], ["O", 0.4063, 0.3453, 0.7606], ["O", 0.5273, 0.0258, 0.9618], ["O", 0.1374, 0.295, 0.6084], ["O", 0.318, 0.4742, 0.8225], ["O", 0.9684, 0.9326, 0.6106], ["O", 0.0921, 0.5292, 0.8086], ["O", 0.8615, 0.8716, 0.8555], ["Ge", 0.0171, 0.8304, 0.6299], ["Ge", 0.4442, 0.4916, 0.8468], ["O", 0.7718, 0.7204, 0.7143], ["Ge", 0.8175, 0.9655, 0.833], ["Ge", 0.4025, 0.1084, 0.6421], ["O", 0.7637, 0.073, 0.8501], ["O", 0.0019, 0.5259, 0.9635], ["O", 0.3401, 0.6898, 0.661]]}, "definitions": "The barrier for holes is the channel's valence edge less the insulator's, and that for electrons is the insulator's conduction edge less the channel's. By our own rule, the glass's valence edge passes over one filled level for every 20 anions, which in oxides usually puts it 0.2 to 0.7 eV under the highest, and with nitrogen can put it further. Its conduction edge passes over up to as many empty levels that are spread over fewer than ten atoms.", "run_times": ["r²SCAN and HSE06 on the channel's crystal (4 atoms): 11 s on 16 vCPUs (Intel Xeon).", "melt, quench and vibrations of the glass with PET-MAD, 6 runs (105 atoms): 1,583 to 1,987 s each on 4 vCPUs (AMD EPYC).", "r²SCAN relaxation of the glass in the DFT code, 6 runs (105 atoms): 256 to 707 s each on 16 vCPUs (Intel Xeon).", "levels of the glass in the DFT code, once with HSE06 and twice with dielectric-dependent PBE0, 6 runs (105 atoms): 606 to 902 s each on 16 vCPUs (Intel Xeon).", "melt and quench of the insulator on the channel with PET-MAD, 10 runs (297 atoms): 825 to 1,916 s each on 16 vCPUs (AMD EPYC, Intel Xeon).", "r²SCAN relaxation of the stack in the DFT code, 10 runs (387 atoms): 425 to 1,431 s each on 16 vCPUs (Intel Xeon)."]}